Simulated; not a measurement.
{"material": "amorphous Ta₀.₆Y₀.₄O₂.₁ on GaN", "family": "amorphous insulators on GaN and silicon carbide", "design": {"channel": "GaN", "host": "Ta", "guest": "Y", "share": 0.4, "nitrogen": 0}, "what": "one periodic stack of amorphous Ta₀.₆Y₀.₄O₂.₁ and GaN(0001), with two interfaces", "formula": "Ga120Ta19Y13H18N120O76", "method": "Quenched from the melt with the learned potential PET-MAD, and partly relaxed in r²SCAN with the channel's inner planes held. The barriers use this stack's line-up, HSE06 edges for the channel, and dielectric-dependent PBE0 edges for the vibrating glass. The channel is two mirrored halves, whose backs are capped with hydrogen and face each other across a gap.", "check_against_measurements": {"summary": "Barriers for holes were compared with 18 photoemission values from three groups, mostly of simple oxides on GaN. A change of insulator within one group's values was 0.63 eV off, against 1.03 eV for predicting no change, but among the metal oxides alone it was hardly better than predicting no change. Barriers for electrons failed the same check (1.6 eV off, no better than no change), and oxynitrides, the interface's own dipole and the other properties are unchecked.", "properties": {"barrier for holes": {"bar": "missed, with an error in a change of 0.63 eV, where 0.5 was allowed and predicting no change gives 1.03", "least_change_taken_as_resolved": "0.65 eV"}}, "failed": {"barrier for electrons": "an error in a change of 1.63 eV, against a bar of 0.50 and 1.60 for predicting no change"}}, "known_limit": "Against 12 measured cases on GaN and SiC, ten of this method's conduction edges were within about 0.8 eV, as often high as low. MgO's was about 3 eV too low, and that of an oxide of Al and Ti 1.5 eV too high. So a change in the barrier for electrons between insulators was no better than predicting none.", "caveats": ["By our own rule, a cell is partly crystallised if its cations' strongest Bragg peak is over half a perfect crystal's. Glassy ones have 0.15 to 0.4 of it, and some lie between.", "The hybrid's gaps of these glasses can miss those of real films by about 2 eV either way. Silica's is 9.9 eV against a measured 8.9 (Afanas'ev and Stesmans, 2000), and MgO's barriers on GaN are 2.3 eV for holes and 0.1 for electrons, against a measured 1.2 and 2.8 (Supardan and colleagues, 2019)."], "against_photoemission": "This very pair wasn't compared. In the check's Ta₂O₅ on GaN, the insulator's conduction edge over the channel's valence edge is 0.78 eV above one group's measured value, and the barrier for holes is 0.44 eV above one group's measured value. This design may miss by another amount.", "quench_ps": 13.8, "partly_crystallised": false, "strongest_bragg_peak_of_the_cations": 0.227, "barriers_ev": {"electrons": 1.379, "holes": 1.224}, "r2scan_gap_at_one_k_point_ev": 2.211, "largest_force_left_ev_angstrom": 0.14, "structure_from_learned_potential": {"lattice_angstrom": [[9.567, 5.524, 0.0], [-9.567, 5.524, 0.0], [0.0, 0.0, 44.881]], "sites_fractional": [["Ga", 0.0004, 0.5002, 0.623], ["Ga", 0.1617, 0.8281, 0.6233], ["Ga", 0.0026, 0.0001, 0.6243], ["Ga", 0.1659, 0.3304, 0.6229], ["Ga", 0.3311, 0.6596, 0.6263], ["Ga", 0.3349, 0.1637, 0.6248], ["Ga", 0.4946, 0.4952, 0.6272], ["Ga", 0.6688, 0.8333, 0.6273], ["Ga", 0.4958, 0.9965, 0.6269], ["Ga", 0.6718, 0.3331, 0.6282], ["Ga", 0.8297, 0.6654, 0.6252], ["Ga", 0.8369, 0.1704, 0.627], ["N", 0.1698, 0.6663, 0.6106], ["N", 0.3314, 0.9959, 0.6105], ["N", 0.1685, 0.163, 0.6105], ["N", 0.3336, 0.4981, 0.61], ["N", 0.5005, 0.8309, 0.6131], ["N", 0.5023, 0.3321, 0.6123], ["N", 0.6606, 0.664, 0.6121], ["N", 0.8334, 0.0007, 0.6124], ["N", 0.6651, 0.1627, 0.6128], ["N", 0.832, 0.5009, 0.611], ["N", 0.9966, 0.8309, 0.6102], ["N", 0.9999, 0.3323, 0.6097], ["Ga", 0.1677, 0.6666, 0.5671], ["Ga", 0.3337, 0.9997, 0.5672], ["Ga", 0.1672, 0.166, 0.567], ["Ga", 0.3342, 0.5004, 0.5672], ["Ga", 0.5002, 0.833, 0.5685], ["Ga", 0.501, 0.3338, 0.5683], ["Ga", 0.6651, 0.6662, 0.5681], ["Ga", 0.8328, 0.0003, 0.5681], ["Ga", 0.6665, 0.1664, 0.5685], ["Ga", 0.8323, 0.4999, 0.5675], ["Ga", 0.9992, 0.8328, 0.567], ["Ga", 0.9996, 0.3327, 0.5668], ["N", 0.0, 0.5, 0.553], ["N", 0.1667, 0.8333, 0.553], ["N", 0.0, 0.0, 0.553], ["N", 0.1667, 0.3333, 0.553], ["N", 0.3333, 0.6667, 0.553], ["N", 0.3333, 0.1667, 0.553], ["N", 0.5, 0.5, 0.553], ["N", 0.6667, 0.8333, 0.553], ["N", 0.5, 0.0, 0.553], ["N", 0.6667, 0.3333, 0.553], ["N", 0.8333, 0.6667, 0.553], ["N", 0.8333, 0.1667, 0.553], ["Ga", 0.0, 0.5, 0.5094], ["Ga", 0.1667, 0.8333, 0.5094], ["Ga", 0.0, 0.0, 0.5094], ["Ga", 0.1667, 0.3333, 0.5094], ["Ga", 0.3333, 0.6667, 0.5094], ["Ga", 0.3333, 0.1667, 0.5094], ["Ga", 0.5, 0.5, 0.5094], ["Ga", 0.6667, 0.8333, 0.5094], ["Ga", 0.5, 0.0, 0.5094], ["Ga", 0.6667, 0.3333, 0.5094], ["Ga", 0.8333, 0.6667, 0.5094], ["Ga", 0.8333, 0.1667, 0.5094], ["N", 0.1667, 0.6667, 0.4952], ["N", 0.3333, 1.0, 0.4952], ["N", 0.1667, 0.1667, 0.4952], ["N", 0.3333, 0.5, 0.4952], ["N", 0.5, 0.8333, 0.4952], ["N", 0.5, 0.3333, 0.4952], ["N", 0.6667, 0.6667, 0.4952], ["N", 0.8333, 1.0, 0.4952], ["N", 0.6667, 0.1667, 0.4952], ["N", 0.8333, 0.5, 0.4952], ["N", 0.0, 0.8333, 0.4952], ["N", 1.0, 0.3333, 0.4952], ["Ga", 0.1667, 0.6667, 0.4515], ["Ga", 0.3333, 1.0, 0.4515], ["Ga", 0.1667, 0.1667, 0.4515], ["Ga", 0.3333, 0.5, 0.4515], ["Ga", 0.5, 0.8333, 0.4515], ["Ga", 0.5, 0.3333, 0.4515], ["Ga", 0.6667, 0.6667, 0.4515], ["Ga", 0.8333, 1.0, 0.4515], ["Ga", 0.6667, 0.1667, 0.4515], ["Ga", 0.8333, 0.5, 0.4515], ["Ga", 0.0, 0.8333, 0.4515], ["Ga", 1.0, 0.3333, 0.4515], ["N", 0.0, 0.5, 0.4373], ["N", 0.1667, 0.8333, 0.4373], ["N", 0.0, 0.0, 0.4373], ["N", 0.1667, 0.3333, 0.4373], ["N", 0.3333, 0.6667, 0.4373], ["N", 0.3333, 0.1667, 0.4373], ["N", 0.5, 0.5, 0.4373], ["N", 0.6667, 0.8333, 0.4373], ["N", 0.5, 0.0, 0.4373], ["N", 0.6667, 0.3333, 0.4373], ["N", 0.8333, 0.6667, 0.4373], ["N", 0.8333, 0.1667, 0.4373], ["Ga", 0.0, 0.5, 0.3937], ["Ga", 0.1667, 0.8333, 0.3937], ["Ga", 0.0, 0.0, 0.3937], ["Ga", 0.1667, 0.3333, 0.3937], ["Ga", 0.3333, 0.6667, 0.3937], ["Ga", 0.3333, 0.1667, 0.3937], ["Ga", 0.5, 0.5, 0.3937], ["Ga", 0.6667, 0.8333, 0.3937], ["Ga", 0.5, 0.0, 0.3937], ["Ga", 0.6667, 0.3333, 0.3937], ["Ga", 0.8333, 0.6667, 0.3937], ["Ga", 0.8333, 0.1667, 0.3937], ["N", 0.1667, 0.6667, 0.3794], ["N", 0.3333, 1.0, 0.3794], ["N", 0.1667, 0.1667, 0.3794], ["N", 0.3333, 0.5, 0.3794], ["N", 0.5, 0.8333, 0.3794], ["N", 0.5, 0.3333, 0.3794], ["N", 0.6667, 0.6667, 0.3794], ["N", 0.8333, 1.0, 0.3794], ["N", 0.6667, 0.1667, 0.3794], ["N", 0.8333, 0.5, 0.3794], ["N", 0.0, 0.8333, 0.3794], ["N", 1.0, 0.3333, 0.3794], ["H", 0.3333, 1.0, 0.3567], ["H", 0.1667, 0.1667, 0.3567], ["H", 0.3333, 0.5, 0.3567], ["H", 0.5, 0.8333, 0.3567], ["H", 0.6667, 0.6667, 0.3567], ["H", 0.6667, 0.1667, 0.3567], ["H", 0.8333, 0.5, 0.3567], ["H", 0.0, 0.8333, 0.3567], ["H", 1.0, 0.3333, 0.3567], ["Ga", 0.0036, 0.5039, 0.9984], ["Ga", 0.1664, 0.8368, 0.9962], ["Ga", 0.0049, 0.0081, 0.0005], ["Ga", 0.171, 0.3397, 0.0034], ["Ga", 0.3347, 0.6759, 0.0044], ["Ga", 0.3373, 0.1746, 0.0001], ["Ga", 0.5024, 0.5069, 0.0025], ["Ga", 0.6645, 0.8374, 0.0026], ["Ga", 0.501, 0.0069, 0.9989], ["Ga", 0.668, 0.3408, 0.0008], ["Ga", 0.834, 0.6757, 0.9982], ["Ga", 0.8381, 0.1767, 0.999], ["N", 0.1638, 0.6722, 0.0142], ["N", 0.3318, 0.0038, 0.0128], ["N", 0.1715, 0.1728, 0.0156], ["N", 0.3368, 0.5077, 0.0163], ["N", 0.5016, 0.8432, 0.0158], ["N", 0.5008, 0.3389, 0.0154], ["N", 0.67, 0.6725, 0.0151], ["N", 0.8353, 0.0071, 0.0133], ["N", 0.6698, 0.1736, 0.0136], ["N", 0.8377, 0.509, 0.0127], ["N", 0.0018, 0.8387, 0.013], ["N", 0.0026, 0.339, 0.0146], ["Ga", 0.1649, 0.6675, 0.0576], ["Ga", 0.3326, 0.9997, 0.0568], ["Ga", 0.1678, 0.167, 0.0585], ["Ga", 0.3341, 0.5007, 0.0591], ["Ga", 0.5005, 0.8353, 0.0587], ["Ga", 0.4997, 0.3334, 0.0584], ["Ga", 0.6679, 0.6672, 0.0583], ["Ga", 0.8344, 0.0017, 0.0575], ["Ga", 0.667, 0.1672, 0.0573], ["Ga", 0.8344, 0.5018, 0.057], ["Ga", 0.0007, 0.8336, 0.0569], ["Ga", 0.9997, 0.3342, 0.058], ["N", 0.0, 0.5, 0.0721], ["N", 0.1667, 0.8333, 0.0721], ["N", 0.0, 0.0, 0.0721], ["N", 0.1667, 0.3333, 0.0721], ["N", 0.3333, 0.6667, 0.0721], ["N", 0.3333, 0.1667, 0.0721], ["N", 0.5, 0.5, 0.0721], ["N", 0.6667, 0.8333, 0.0721], ["N", 0.5, 0.0, 0.0721], ["N", 0.6667, 0.3333, 0.0721], ["N", 0.8333, 0.6667, 0.0721], ["N", 0.8333, 0.1667, 0.0721], ["Ga", 0.0, 0.5, 0.1157], ["Ga", 0.1667, 0.8333, 0.1157], ["Ga", 0.0, 0.0, 0.1157], ["Ga", 0.1667, 0.3333, 0.1157], ["Ga", 0.3333, 0.6667, 0.1157], ["Ga", 0.3333, 0.1667, 0.1157], ["Ga", 0.5, 0.5, 0.1157], ["Ga", 0.6667, 0.8333, 0.1157], ["Ga", 0.5, 0.0, 0.1157], ["Ga", 0.6667, 0.3333, 0.1157], ["Ga", 0.8333, 0.6667, 0.1157], ["Ga", 0.8333, 0.1667, 0.1157], ["N", 0.1667, 0.6667, 0.13], ["N", 0.3333, 1.0, 0.13], ["N", 0.1667, 0.1667, 0.13], ["N", 0.3333, 0.5, 0.13], ["N", 0.5, 0.8333, 0.13], ["N", 0.5, 0.3333, 0.13], ["N", 0.6667, 0.6667, 0.13], ["N", 0.8333, 1.0, 0.13], ["N", 0.6667, 0.1667, 0.13], ["N", 0.8333, 0.5, 0.13], ["N", 0.0, 0.8333, 0.13], ["N", 1.0, 0.3333, 0.13], ["Ga", 0.1667, 0.6667, 0.1736], ["Ga", 0.3333, 1.0, 0.1736], ["Ga", 0.1667, 0.1667, 0.1736], ["Ga", 0.3333, 0.5, 0.1736], ["Ga", 0.5, 0.8333, 0.1736], ["Ga", 0.5, 0.3333, 0.1736], ["Ga", 0.6667, 0.6667, 0.1736], ["Ga", 0.8333, 1.0, 0.1736], ["Ga", 0.6667, 0.1667, 0.1736], ["Ga", 0.8333, 0.5, 0.1736], ["Ga", 0.0, 0.8333, 0.1736], ["Ga", 1.0, 0.3333, 0.1736], ["N", 0.0, 0.5, 0.1879], ["N", 0.1667, 0.8333, 0.1879], ["N", 0.0, 0.0, 0.1879], ["N", 0.1667, 0.3333, 0.1879], ["N", 0.3333, 0.6667, 0.1879], ["N", 0.3333, 0.1667, 0.1879], ["N", 0.5, 0.5, 0.1879], ["N", 0.6667, 0.8333, 0.1879], ["N", 0.5, 0.0, 0.1879], ["N", 0.6667, 0.3333, 0.1879], ["N", 0.8333, 0.6667, 0.1879], ["N", 0.8333, 0.1667, 0.1879], ["Ga", 0.0, 0.5, 0.2315], ["Ga", 0.1667, 0.8333, 0.2315], ["Ga", 0.0, 0.0, 0.2315], ["Ga", 0.1667, 0.3333, 0.2315], ["Ga", 0.3333, 0.6667, 0.2315], ["Ga", 0.3333, 0.1667, 0.2315], ["Ga", 0.5, 0.5, 0.2315], ["Ga", 0.6667, 0.8333, 0.2315], ["Ga", 0.5, 0.0, 0.2315], ["Ga", 0.6667, 0.3333, 0.2315], ["Ga", 0.8333, 0.6667, 0.2315], ["Ga", 0.8333, 0.1667, 0.2315], ["N", 0.1667, 0.6667, 0.2457], ["N", 0.3333, 1.0, 0.2457], ["N", 0.1667, 0.1667, 0.2457], ["N", 0.3333, 0.5, 0.2457], ["N", 0.5, 0.8333, 0.2457], ["N", 0.5, 0.3333, 0.2457], ["N", 0.6667, 0.6667, 0.2457], ["N", 0.8333, 1.0, 0.2457], ["N", 0.6667, 0.1667, 0.2457], ["N", 0.8333, 0.5, 0.2457], ["N", 0.0, 0.8333, 0.2457], ["N", 1.0, 0.3333, 0.2457], ["H", 0.3333, 1.0, 0.2685], ["H", 0.1667, 0.1667, 0.2685], ["H", 0.3333, 0.5, 0.2685], ["H", 0.5, 0.8333, 0.2685], ["H", 0.6667, 0.6667, 0.2685], ["H", 0.6667, 0.1667, 0.2685], ["H", 0.8333, 0.5, 0.2685], ["H", 0.0, 0.8333, 0.2685], ["H", 1.0, 0.3333, 0.2685], ["O", 0.9053, 0.4962, 0.7185], ["O", 0.6582, 0.5405, 0.9139], ["Ta", 0.0876, 0.8404, 0.8611], ["Ta", 0.2884, 0.9655, 0.6876], ["O", 0.8842, 0.5922, 0.7764], ["Ta", 0.2627, 0.1584, 0.8323], ["O", 0.5246, 0.5236, 0.8562], ["O", 0.4187, 0.0098, 0.796], ["O", 0.3527, 0.7577, 0.7756], ["O", 0.179, 0.4868, 0.9123], ["O", 0.5459, 0.8765, 0.8178], ["Y", 0.0978, 0.3241, 0.8045], ["O", 0.643, 0.3655, 0.9613], ["O", 0.6366, 0.1306, 0.8419], ["O", 0.8739, 0.2131, 0.6668], ["O", 0.1966, 0.3558, 0.9622], ["O", 0.1132, 0.4117, 0.7091], ["O", 0.3409, 0.8726, 0.7201], ["O", 0.5014, 0.0118, 0.9584], ["Ta", 0.9606, 0.3401, 0.9265], ["O", 0.7393, 0.9358, 0.8559], ["O", 0.8971, 0.4489, 0.906], ["O", 0.328, 0.6659, 0.9636], ["O", 0.2878, 0.0077, 0.8519], ["O", 0.0231, 0.4743, 0.8145], ["Ta", 0.9404, 0.3696, 0.6922], ["O", 0.4799, 0.6485, 0.9133], ["Ta", 0.7416, 0.0465, 0.8247], ["Ta", 0.6131, 0.5072, 0.8233], ["Y", 0.3372, 0.986, 0.9244], ["O", 0.0479, 0.0535, 0.9611], ["O", 0.929, 0.7747, 0.7171], ["O", 0.8018, 0.684, 0.8215], ["Ta", 0.8084, 0.0973, 0.7496], ["O", 0.0006, 0.9959, 0.6663], ["O", 0.7206, 0.7001, 0.7534], ["O", 0.929, 0.1765, 0.8357], ["Y", 0.6588, 0.0072, 0.9287], ["Y", 0.5838, 0.2262, 0.7948], ["O", 0.6405, 0.821, 0.9619], ["O", 0.313, 0.4919, 0.7913], ["O", 0.7657, 0.8813, 0.9124], ["Y", 0.3318, 0.4935, 0.8727], ["O", 0.5772, 0.6569, 0.8012], ["Ta", 0.8602, 0.8601, 0.6881], ["Ta", 0.2991, 0.4597, 0.692], ["O", 0.2196, 0.0262, 0.7184], ["O", 0.3479, 0.3676, 0.9158], ["Ta", 0.175, 0.1828, 0.9342], ["O", 0.7393, 0.4303, 0.8313], ["Ta", 0.8351, 0.5972, 0.7358], ["O", 0.8232, 0.7053, 0.9564], ["O", 0.1485, 0.833, 0.665], ["O", 0.0067, 0.5067, 0.6634], ["Y", 0.9349, 0.0275, 0.8782], ["Y", 0.5171, 0.3248, 0.6931], ["Ta", 0.4427, 0.9549, 0.7567], ["O", 0.0656, 1.0, 0.8452], ["Y", 0.1052, 0.0801, 0.7486], ["O", 0.9979, 0.1979, 0.765], ["Ta", 0.8107, 0.7983, 0.7873], ["O", 0.4617, 0.2741, 0.8333], ["O", 0.8473, 0.1991, 0.9575], ["O", 0.4994, 0.5235, 0.9607], ["O", 0.5581, 0.4145, 0.7862], ["O", 0.4548, 0.9616, 0.6681], ["O", 0.7839, 0.9526, 0.7904], ["O", 0.3411, 0.6363, 0.6674], ["O", 0.9595, 0.8282, 0.8911], ["O", 0.4922, 0.9634, 0.8975], ["O", 0.4703, 0.4705, 0.6687], ["Ta", 0.4134, 0.6845, 0.8052], ["O", 0.3374, 0.3489, 0.7208], ["O", 0.3499, 0.2019, 0.9577], ["O", 0.1905, 0.8088, 0.8919], ["O", 0.8735, 0.9887, 0.7252], ["O", 0.4262, 0.6199, 0.7202], ["O", 0.7405, 0.1551, 0.7856], ["O", 0.9595, 0.6289, 0.8608], ["O", 0.2203, 0.2933, 0.848], ["O", 0.1583, 0.8274, 0.9551], ["O", 0.6457, 0.4747, 0.7275], ["O", 0.6897, 0.8538, 0.6715], ["O", 0.8136, 0.2258, 0.7243], ["Ta", 0.3277, 0.5321, 0.94], ["Y", 0.7144, 0.304, 0.8757], ["O", 0.1963, 0.0717, 0.9074], ["O", 0.0426, 0.2152, 0.9123], ["O", 0.8198, 0.7054, 0.6648], ["O", 0.352, 0.14, 0.6663], ["Y", 0.9929, 0.6789, 0.9224], ["Ta", 0.6769, 0.715, 0.9326], ["Ta", 0.951, 0.5908, 0.8185], ["O", 0.0007, 0.4863, 0.9573], ["O", 0.19, 0.3316, 0.6626], ["O", 0.51, 0.1426, 0.7469], ["O", 0.8043, 0.1945, 0.9014], ["Ta", 0.5265, 0.3695, 0.9321], ["O", 0.3321, 0.6613, 0.8437], ["O", 0.9926, 0.897, 0.7766], ["O", 0.533, 0.244, 0.9055], ["Y", 0.425, 0.9182, 0.8519], ["Y", 0.4851, 0.515, 0.7533], ["Y", 0.494, 0.8123, 0.6959], ["O", 0.6865, 0.34, 0.6686], ["O", 0.602, 0.944, 0.7429], ["O", 0.2163, 0.172, 0.7934], ["O", 0.1027, 0.7753, 0.8197]]}, "structure_after_r2scan": {"lattice_angstrom": [[9.567, 5.524, 0.0], [-9.567, 5.524, 0.0], [0.0, 0.0, 44.881]], "sites_fractional": [["Ga", 0.0022, 0.4993, 0.6231], ["Ga", 0.164, 0.8282, 0.6231], ["Ga", 0.0034, 0.9985, 0.6242], ["Ga", 0.1678, 0.33, 0.6228], ["Ga", 0.3333, 0.6588, 0.626], ["Ga", 0.3365, 0.1625, 0.6246], ["Ga", 0.4965, 0.4942, 0.6266], ["Ga", 0.6707, 0.8323, 0.6269], ["Ga", 0.498, 0.9959, 0.6266], ["Ga", 0.6719, 0.3319, 0.6272], ["Ga", 0.8314, 0.6638, 0.6248], ["Ga", 0.8389, 0.1706, 0.6267], ["N", 0.1716, 0.666, 0.6106], ["N", 0.3334, 0.9952, 0.6103], ["N", 0.1696, 0.1619, 0.6105], ["N", 0.3353, 0.4974, 0.6098], ["N", 0.5024, 0.8304, 0.6128], ["N", 0.5026, 0.3308, 0.6117], ["N", 0.6627, 0.6634, 0.6117], ["N", 0.8353, 0.0003, 0.6121], ["N", 0.6668, 0.1617, 0.6123], ["N", 0.8343, 0.4999, 0.6108], ["N", 0.9985, 0.8301, 0.6101], ["N", 0.0022, 0.3323, 0.6095], ["Ga", 0.1679, 0.6665, 0.5672], ["Ga", 0.3339, 0.9997, 0.5672], ["Ga", 0.1674, 0.166, 0.5671], ["Ga", 0.3343, 0.5003, 0.5671], ["Ga", 0.5005, 0.833, 0.5684], ["Ga", 0.5009, 0.3336, 0.5681], ["Ga", 0.6653, 0.6661, 0.568], ["Ga", 0.8331, 0.0004, 0.568], ["Ga", 0.6666, 0.1661, 0.5684], ["Ga", 0.8327, 0.4998, 0.5675], ["Ga", 0.9995, 0.8328, 0.567], ["Ga", 1.0, 0.3329, 0.5668], ["N", 0.0, 0.5, 0.553], ["N", 0.1667, 0.8333, 0.553], ["N", 0.0, 0.0, 0.553], ["N", 0.1667, 0.3333, 0.553], ["N", 0.3333, 0.6667, 0.553], ["N", 0.3333, 0.1667, 0.553], ["N", 0.5, 0.5, 0.553], ["N", 0.6667, 0.8333, 0.553], ["N", 0.5, 0.0, 0.553], ["N", 0.6667, 0.3333, 0.553], ["N", 0.8333, 0.6667, 0.553], ["N", 0.8333, 0.1667, 0.553], ["Ga", 0.0, 0.5, 0.5094], ["Ga", 0.1667, 0.8333, 0.5094], ["Ga", 0.0, 0.0, 0.5094], ["Ga", 0.1667, 0.3333, 0.5094], ["Ga", 0.3333, 0.6667, 0.5094], ["Ga", 0.3333, 0.1667, 0.5094], ["Ga", 0.5, 0.5, 0.5094], ["Ga", 0.6667, 0.8333, 0.5094], ["Ga", 0.5, 0.0, 0.5094], ["Ga", 0.6667, 0.3333, 0.5094], ["Ga", 0.8333, 0.6667, 0.5094], ["Ga", 0.8333, 0.1667, 0.5094], ["N", 0.1667, 0.6667, 0.4952], ["N", 0.3333, 1.0, 0.4952], ["N", 0.1667, 0.1667, 0.4952], ["N", 0.3333, 0.5, 0.4952], ["N", 0.5, 0.8333, 0.4952], ["N", 0.5, 0.3333, 0.4952], ["N", 0.6667, 0.6667, 0.4952], ["N", 0.8333, 1.0, 0.4952], ["N", 0.6667, 0.1667, 0.4952], ["N", 0.8333, 0.5, 0.4952], ["N", 0.0, 0.8333, 0.4952], ["N", 1.0, 0.3333, 0.4952], ["Ga", 0.1667, 0.6667, 0.4515], ["Ga", 0.3333, 1.0, 0.4515], ["Ga", 0.1667, 0.1667, 0.4515], ["Ga", 0.3333, 0.5, 0.4515], ["Ga", 0.5, 0.8333, 0.4515], ["Ga", 0.5, 0.3333, 0.4515], ["Ga", 0.6667, 0.6667, 0.4515], ["Ga", 0.8333, 1.0, 0.4515], ["Ga", 0.6667, 0.1667, 0.4515], ["Ga", 0.8333, 0.5, 0.4515], ["Ga", 0.0, 0.8333, 0.4515], ["Ga", 1.0, 0.3333, 0.4515], ["N", 0.0, 0.5, 0.4373], ["N", 0.1667, 0.8333, 0.4373], ["N", 0.0, 0.0, 0.4373], ["N", 0.1667, 0.3333, 0.4373], ["N", 0.3333, 0.6667, 0.4373], ["N", 0.3333, 0.1667, 0.4373], ["N", 0.5, 0.5, 0.4373], ["N", 0.6667, 0.8333, 0.4373], ["N", 0.5, 0.0, 0.4373], ["N", 0.6667, 0.3333, 0.4373], ["N", 0.8333, 0.6667, 0.4373], ["N", 0.8333, 0.1667, 0.4373], ["Ga", 0.0, 0.5, 0.3937], ["Ga", 0.1667, 0.8333, 0.3937], ["Ga", 0.0, 0.0, 0.3937], ["Ga", 0.1667, 0.3333, 0.3937], ["Ga", 0.3333, 0.6667, 0.3937], ["Ga", 0.3333, 0.1667, 0.3937], ["Ga", 0.5, 0.5, 0.3937], ["Ga", 0.6667, 0.8333, 0.3937], ["Ga", 0.5, 0.0, 0.3937], ["Ga", 0.6667, 0.3333, 0.3937], ["Ga", 0.8333, 0.6667, 0.3937], ["Ga", 0.8333, 0.1667, 0.3937], ["N", 0.1667, 0.6667, 0.3794], ["N", 0.3333, 1.0, 0.3794], ["N", 0.1667, 0.1667, 0.3794], ["N", 0.3333, 0.5, 0.3794], ["N", 0.5, 0.8333, 0.3794], ["N", 0.5, 0.3333, 0.3794], ["N", 0.6667, 0.6667, 0.3794], ["N", 0.8333, 1.0, 0.3794], ["N", 0.6667, 0.1667, 0.3794], ["N", 0.8333, 0.5, 0.3794], ["N", 0.0, 0.8333, 0.3794], ["N", 1.0, 0.3333, 0.3794], ["H", 0.3333, 1.0, 0.3567], ["H", 0.1667, 0.1667, 0.3567], ["H", 0.3333, 0.5, 0.3567], ["H", 0.5, 0.8333, 0.3567], ["H", 0.6667, 0.6667, 0.3567], ["H", 0.6667, 0.1667, 0.3567], ["H", 0.8333, 0.5, 0.3567], ["H", 0.0, 0.8333, 0.3567], ["H", 1.0, 0.3333, 0.3567], ["Ga", 0.0001, 0.4993, 0.9979], ["Ga", 0.1628, 0.8322, 0.9957], ["Ga", 0.0016, 0.0039, 0.0003], ["Ga", 0.1677, 0.3355, 0.0032], ["Ga", 0.3316, 0.6721, 0.0036], ["Ga", 0.3342, 0.1704, 0.9999], ["Ga", 0.4993, 0.5032, 0.0021], ["Ga", 0.6615, 0.8331, 0.002], ["Ga", 0.4977, 0.0028, 0.9983], ["Ga", 0.6651, 0.3374, 0.0002], ["Ga", 0.8312, 0.6718, 0.9978], ["Ga", 0.8343, 0.172, 0.9988], ["N", 0.161, 0.668, 0.0138], ["N", 0.329, 0.0, 0.0125], ["N", 0.1687, 0.1691, 0.0153], ["N", 0.3339, 0.5042, 0.016], ["N", 0.4988, 0.8392, 0.0153], ["N", 0.4982, 0.3357, 0.0151], ["N", 0.6672, 0.6687, 0.0149], ["N", 0.8323, 0.003, 0.0131], ["N", 0.6664, 0.1701, 0.0133], ["N", 0.8349, 0.5054, 0.0124], ["N", 0.9989, 0.8348, 0.0128], ["N", 0.9995, 0.335, 0.0144], ["Ga", 0.1646, 0.6671, 0.0574], ["Ga", 0.3322, 0.9992, 0.0567], ["Ga", 0.1675, 0.1667, 0.0583], ["Ga", 0.3337, 0.5005, 0.0589], ["Ga", 0.5001, 0.835, 0.0584], ["Ga", 0.4994, 0.3331, 0.0582], ["Ga", 0.6676, 0.6669, 0.0581], ["Ga", 0.8338, 0.0011, 0.0574], ["Ga", 0.6664, 0.1667, 0.0572], ["Ga", 0.834, 0.5014, 0.0568], ["Ga", 0.0003, 0.8331, 0.0568], ["Ga", 0.9993, 0.3338, 0.0579], ["N", 0.0, 0.5, 0.0721], ["N", 0.1667, 0.8333, 0.0721], ["N", 0.0, 0.0, 0.0721], ["N", 0.1667, 0.3333, 0.0721], ["N", 0.3333, 0.6667, 0.0721], ["N", 0.3333, 0.1667, 0.0721], ["N", 0.5, 0.5, 0.0721], ["N", 0.6667, 0.8333, 0.0721], ["N", 0.5, 0.0, 0.0721], ["N", 0.6667, 0.3333, 0.0721], ["N", 0.8333, 0.6667, 0.0721], ["N", 0.8333, 0.1667, 0.0721], ["Ga", 0.0, 0.5, 0.1157], ["Ga", 0.1667, 0.8333, 0.1157], ["Ga", 0.0, 0.0, 0.1157], ["Ga", 0.1667, 0.3333, 0.1157], ["Ga", 0.3333, 0.6667, 0.1157], ["Ga", 0.3333, 0.1667, 0.1157], ["Ga", 0.5, 0.5, 0.1157], ["Ga", 0.6667, 0.8333, 0.1157], ["Ga", 0.5, 0.0, 0.1157], ["Ga", 0.6667, 0.3333, 0.1157], ["Ga", 0.8333, 0.6667, 0.1157], ["Ga", 0.8333, 0.1667, 0.1157], ["N", 0.1667, 0.6667, 0.13], ["N", 0.3333, 1.0, 0.13], ["N", 0.1667, 0.1667, 0.13], ["N", 0.3333, 0.5, 0.13], ["N", 0.5, 0.8333, 0.13], ["N", 0.5, 0.3333, 0.13], ["N", 0.6667, 0.6667, 0.13], ["N", 0.8333, 1.0, 0.13], ["N", 0.6667, 0.1667, 0.13], ["N", 0.8333, 0.5, 0.13], ["N", 0.0, 0.8333, 0.13], ["N", 1.0, 0.3333, 0.13], ["Ga", 0.1667, 0.6667, 0.1736], ["Ga", 0.3333, 1.0, 0.1736], ["Ga", 0.1667, 0.1667, 0.1736], ["Ga", 0.3333, 0.5, 0.1736], ["Ga", 0.5, 0.8333, 0.1736], ["Ga", 0.5, 0.3333, 0.1736], ["Ga", 0.6667, 0.6667, 0.1736], ["Ga", 0.8333, 1.0, 0.1736], ["Ga", 0.6667, 0.1667, 0.1736], ["Ga", 0.8333, 0.5, 0.1736], ["Ga", 0.0, 0.8333, 0.1736], ["Ga", 1.0, 0.3333, 0.1736], ["N", 0.0, 0.5, 0.1879], ["N", 0.1667, 0.8333, 0.1879], ["N", 0.0, 0.0, 0.1879], ["N", 0.1667, 0.3333, 0.1879], ["N", 0.3333, 0.6667, 0.1879], ["N", 0.3333, 0.1667, 0.1879], ["N", 0.5, 0.5, 0.1879], ["N", 0.6667, 0.8333, 0.1879], ["N", 0.5, 0.0, 0.1879], ["N", 0.6667, 0.3333, 0.1879], ["N", 0.8333, 0.6667, 0.1879], ["N", 0.8333, 0.1667, 0.1879], ["Ga", 0.0, 0.5, 0.2315], ["Ga", 0.1667, 0.8333, 0.2315], ["Ga", 0.0, 0.0, 0.2315], ["Ga", 0.1667, 0.3333, 0.2315], ["Ga", 0.3333, 0.6667, 0.2315], ["Ga", 0.3333, 0.1667, 0.2315], ["Ga", 0.5, 0.5, 0.2315], ["Ga", 0.6667, 0.8333, 0.2315], ["Ga", 0.5, 0.0, 0.2315], ["Ga", 0.6667, 0.3333, 0.2315], ["Ga", 0.8333, 0.6667, 0.2315], ["Ga", 0.8333, 0.1667, 0.2315], ["N", 0.1667, 0.6667, 0.2457], ["N", 0.3333, 1.0, 0.2457], ["N", 0.1667, 0.1667, 0.2457], ["N", 0.3333, 0.5, 0.2457], ["N", 0.5, 0.8333, 0.2457], ["N", 0.5, 0.3333, 0.2457], ["N", 0.6667, 0.6667, 0.2457], ["N", 0.8333, 1.0, 0.2457], ["N", 0.6667, 0.1667, 0.2457], ["N", 0.8333, 0.5, 0.2457], ["N", 0.0, 0.8333, 0.2457], ["N", 1.0, 0.3333, 0.2457], ["H", 0.3333, 1.0, 0.2685], ["H", 0.1667, 0.1667, 0.2685], ["H", 0.3333, 0.5, 0.2685], ["H", 0.5, 0.8333, 0.2685], ["H", 0.6667, 0.6667, 0.2685], ["H", 0.6667, 0.1667, 0.2685], ["H", 0.8333, 0.5, 0.2685], ["H", 0.0, 0.8333, 0.2685], ["H", 1.0, 0.3333, 0.2685], ["O", 0.9036, 0.4881, 0.7177], ["O", 0.6471, 0.5271, 0.913], ["Ta", 0.0834, 0.8268, 0.8614], ["Ta", 0.2937, 0.9634, 0.6876], ["O", 0.8823, 0.5755, 0.7768], ["Ta", 0.2594, 0.1459, 0.8331], ["O", 0.5111, 0.5152, 0.8543], ["O", 0.4164, 0.9976, 0.7962], ["O", 0.3564, 0.7442, 0.7742], ["O", 0.171, 0.4761, 0.9121], ["O", 0.5442, 0.8643, 0.8166], ["Y", 0.0973, 0.3131, 0.8043], ["O", 0.6382, 0.3534, 0.9605], ["O", 0.633, 0.1162, 0.8413], ["O", 0.8773, 0.2127, 0.6663], ["O", 0.1892, 0.3452, 0.9618], ["O", 0.1222, 0.4154, 0.7092], ["O", 0.3447, 0.8677, 0.7199], ["O", 0.495, 0.0014, 0.9577], ["Ta", 0.9525, 0.3264, 0.9265], ["O", 0.7412, 0.9181, 0.8539], ["O", 0.8891, 0.4326, 0.9054], ["O", 0.3219, 0.6575, 0.963], ["O", 0.2846, 0.995, 0.8522], ["O", 0.0206, 0.4613, 0.8149], ["Ta", 0.9478, 0.3677, 0.6924], ["O", 0.4705, 0.636, 0.9128], ["Ta", 0.7412, 0.0346, 0.8243], ["Ta", 0.6061, 0.4904, 0.8236], ["Y", 0.3322, 0.9754, 0.9236], ["O", 0.0401, 0.0413, 0.9606], ["O", 0.9322, 0.7671, 0.717], ["O", 0.7962, 0.6657, 0.8218], ["Ta", 0.8114, 0.0884, 0.7496], ["O", 0.9989, 0.9877, 0.6661], ["O", 0.7236, 0.6927, 0.7533], ["O", 0.926, 0.1671, 0.8352], ["Y", 0.6505, 0.9922, 0.9285], ["Y", 0.5817, 0.2141, 0.795], ["O", 0.6353, 0.8112, 0.9614], ["O", 0.3111, 0.4796, 0.7903], ["O", 0.7542, 0.8638, 0.9112], ["Y", 0.3213, 0.4822, 0.8726], ["O", 0.5759, 0.6447, 0.8004], ["Ta", 0.8598, 0.8514, 0.6881], ["Ta", 0.3055, 0.459, 0.6916], ["O", 0.2271, 0.0259, 0.7186], ["O", 0.34, 0.3564, 0.9157], ["Ta", 0.1688, 0.172, 0.9341], ["O", 0.735, 0.415, 0.8315], ["Ta", 0.837, 0.5902, 0.7364], ["O", 0.8157, 0.6917, 0.9558], ["O", 0.1537, 0.8328, 0.6648], ["O", 0.0115, 0.5036, 0.6633], ["Y", 0.9297, 0.0099, 0.8788], ["Y", 0.5186, 0.3209, 0.6931], ["Ta", 0.445, 0.945, 0.7568], ["O", 0.062, 0.9864, 0.8452], ["Y", 0.1002, 0.0584, 0.7498], ["O", 0.0018, 0.1857, 0.7647], ["Ta", 0.8053, 0.784, 0.7884], ["O", 0.4596, 0.2643, 0.8338], ["O", 0.8403, 0.1863, 0.9572], ["O", 0.4933, 0.5139, 0.9602], ["O", 0.5534, 0.4016, 0.7863], ["O", 0.459, 0.9607, 0.6678], ["O", 0.7868, 0.9441, 0.7899], ["O", 0.3471, 0.6354, 0.6669], ["O", 0.9531, 0.8135, 0.8911], ["O", 0.4882, 0.9544, 0.8964], ["O", 0.4735, 0.4673, 0.6679], ["Ta", 0.4115, 0.6713, 0.8049], ["O", 0.3454, 0.3487, 0.7197], ["O", 0.3439, 0.1932, 0.9575], ["O", 0.1853, 0.7949, 0.8923], ["O", 0.8729, 0.9775, 0.725], ["O", 0.4344, 0.6179, 0.7195], ["O", 0.7394, 0.1437, 0.7851], ["O", 0.9544, 0.6161, 0.8616], ["O", 0.2161, 0.2829, 0.8472], ["O", 0.1524, 0.8186, 0.9546], ["O", 0.6484, 0.4683, 0.7275], ["O", 0.6914, 0.8479, 0.6706], ["O", 0.8217, 0.2175, 0.7237], ["Ta", 0.3197, 0.5217, 0.9398], ["Y", 0.705, 0.2847, 0.8758], ["O", 0.1892, 0.0625, 0.9066], ["O", 0.0366, 0.204, 0.9118], ["O", 0.8207, 0.6975, 0.6646], ["O", 0.3542, 0.1365, 0.6658], ["Y", 0.989, 0.6645, 0.9221], ["Ta", 0.6685, 0.7002, 0.9325], ["Ta", 0.9462, 0.5754, 0.8193], ["O", 0.9941, 0.4758, 0.9568], ["O", 0.1925, 0.3308, 0.6624], ["O", 0.5149, 0.1331, 0.7472], ["O", 0.7971, 0.178, 0.9012], ["Ta", 0.5181, 0.3565, 0.932], ["O", 0.3258, 0.6501, 0.8428], ["O", 0.9875, 0.8758, 0.7773], ["O", 0.5222, 0.2317, 0.9049], ["Y", 0.4209, 0.9049, 0.8506], ["Y", 0.4878, 0.5087, 0.753], ["Y", 0.4991, 0.8104, 0.6958], ["O", 0.6824, 0.3361, 0.6673], ["O", 0.605, 0.9367, 0.7421], ["O", 0.2158, 0.1537, 0.7939], ["O", 0.0982, 0.761, 0.8203]]}, "definitions": "The barrier for holes is the channel's valence edge less the insulator's, and that for electrons is the insulator's conduction edge less the channel's. By our own rule, the glass's valence edge passes over one filled level for every 20 anions, which in oxides usually puts it 0.2 to 0.7 eV under the highest, and with nitrogen can put it further. Its conduction edge passes over up to as many empty levels that are spread over fewer than ten atoms.", "run_times": ["r²SCAN and HSE06 on the channel's crystal (4 atoms): 11 s on 16 vCPUs (Intel Xeon).", "melt, quench and vibrations of the glass with PET-MAD, 6 runs (99 atoms): 1,060 to 2,200 s each on 4 vCPUs (AMD EPYC, Intel Xeon).", "r²SCAN relaxation of the glass in the DFT code, 6 runs (99 atoms): 220 to 513 s each on 16 vCPUs (AMD EPYC, Intel Xeon).", "levels of the glass in the DFT code, once with HSE06 and twice with dielectric-dependent PBE0, 6 runs (99 atoms): 176 to 459 s each on 16 vCPUs (AMD EPYC, Intel Xeon).", "melt and quench of the insulator on the channel with PET-MAD, 10 runs (276 atoms): 1,304 to 1,687 s each on 16 vCPUs (AMD EPYC).", "r²SCAN relaxation of the stack in the DFT code, 10 runs (366 atoms): 372 to 1,172 s each on 16 vCPUs (AMD EPYC, Intel Xeon)."]}